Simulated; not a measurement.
{"formula": "Sc2HfN2", "space_group": "R-3m", "property": "phonon-limited electrical resistivity", "method": {"name": "An attempt at harmonic phonons and their coupling to each spin's electrons by linear response in PBEsol, without spin–orbit coupling", "program": "dft", "known_error": "It leaves out magnons and disorder of the spins, and in our tests it gave 0.24 to 0.79 times the measured resistivities of seven magnets that are ordered at 300 K, and Fe's current a polarisation of 21%, against 77% measured in a film (arXiv:2412.20531)."}, "notes": ["It's in PBEsol since we don't run r²SCAN's linear response on magnets."], "caution": "The crystal's structure or ground state is in some doubt; see the notes after the results.", "structure": {"cell": {"a": 3.211, "c": 23.782}, "sites": [["Sc", "6c", 0, 0, 0.2274], ["Hf", "3a", 0, 0, 0], ["N", "6c", 0, 0, 0.3877]], "relaxed_in": "r²SCAN", "starting_structure": "a calculated one from the Alexandria database"}, "values": {"resistivity_300K_microohm_cm": null}, "ground_state": {"method": "r²SCAN", "program": "dft", "energy_above_hull_meV_per_atom": 81, "magnetic_order": "antiferromagnetic"}, "notes_on_the_results": {"notes": ["No value is given. PBEsol loses its moments, so the response would be of another state than the ground state's. Either state may be the real one.", "The remaining notes are on the crystal's structure and ground state.", "Only some starts reach its moments, and DFT often gives such a metal moments that the real one lacks, so this one's may not be real."]}, "run_times": {"this_property": ["PBEsol single point, 3 runs (5 atoms): from 7 s (144 k-points, spin-polarised) to 32 s (1,600 k-points, spin-polarised) on 4 vCPUs (AMD EPYC), summing to 48 s.", "PBEsol relaxation (5 atoms, 675 k-points, 7 steps): 11 s on 4 vCPUs (AMD EPYC).", "Together these used 3.9 vCPU-minutes."]}}